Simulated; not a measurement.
{"material": "amorphous In₅₆Zn₄₄ oxide", "nominal_atomic_percent": {"In": 24.56, "O": 56.14, "Zn": 19.3}, "how_its_cells_were_made": "The learned potential PET-MAD-S 1.6 cooled 6 melts of about 98 atoms (starting temperature 3000 to 3500 K) at 68 to 200 K/ps, with its pressure corrected to DFT's, to 45% of their starting temperature, and then to 300 K in a few ps. VASP, in r²SCAN+rVV10 without spin, then relaxed each glass's atoms and volume at 0 K. Springs kept the hot anions from pairing. So fast a quench leaves more disorder than a real glass has, and the composition may really crystallise or unmix.", "cell": "Number 3 of 6. One cell's values scatter about the glass's.", "atoms_in_the_cell": {"In": 24, "O": 55, "Zn": 19}, "structure": {"method": "A learned potential's quench, last relaxed in r²SCAN+rVV10 by our DFT code.", "cubic_cell_side_angstrom": 10.829, "positions_angstrom": {"In": [[5.19, 5.68, 2.31], [2.23, 5.46, 3.81], [8.07, 6.99, 8.44], [8.12, 5.07, 3.08], [7.49, 4.05, 6.39], [7.28, 1.54, 8.31], [1.36, 0.17, 4.43], [0.49, 7.6, 9.45], [4.84, 0.1, 10.67], [3.14, 8.34, 2.21], [6.82, 0.59, 5.1], [6.79, 4.76, 10.21], [10.24, 0.9, 9.54], [10.22, 5.99, 6.08], [3.13, 5.27, 10.51], [7.68, 8.27, 4.57], [2.21, 2.33, 9.27], [6.94, 2.16, 1.47], [9.41, 9.39, 6.75], [8.62, 7.41, 0.9], [9.21, 0.01, 2.81], [1.67, 10.3, 7.64], [0.89, 2.51, 1.64], [5.63, 7.73, 10.62]], "O": [[4.88, 1.39, 1.55], [4.86, 9.16, 9.28], [3.79, 4.18, 3.13], [8.15, 8.88, 2.48], [0.79, 4.34, 2.68], [2.15, 1.53, 3.0], [2.57, 3.26, 0.26], [9.69, 7.66, 5.01], [3.14, 9.84, 3.64], [5.5, 4.61, 5.89], [0.46, 2.2, 5.39], [8.84, 5.76, 10.07], [7.98, 2.04, 6.18], [6.4, 3.49, 8.36], [6.78, 0.87, 10.35], [6.07, 6.36, 9.02], [3.01, 10.7, 6.12], [8.59, 10.27, 4.95], [10.58, 7.97, 0.52], [3.27, 2.8, 7.37], [5.14, 9.29, 1.21], [0.38, 10.07, 6.05], [5.92, 0.33, 7.15], [4.66, 7.89, 6.46], [7.49, 8.35, 6.87], [9.56, 0.01, 0.58], [3.91, 6.86, 0.83], [9.94, 1.99, 2.69], [3.4, 5.33, 8.47], [0.22, 9.85, 2.97], [4.99, 4.37, 0.45], [4.94, 1.58, 4.74], [2.36, 9.63, 0.78], [3.28, 0.56, 9.36], [6.8, 6.44, 4.06], [9.1, 4.46, 4.84], [6.51, 3.79, 2.92], [6.76, 6.37, 1.13], [0.2, 2.6, 10.5], [1.45, 7.11, 2.77], [8.73, 10.69, 8.37], [7.23, 0.72, 2.89], [3.98, 6.8, 3.74], [1.29, 5.12, 5.69], [0.84, 1.49, 7.97], [2.25, 8.21, 8.38], [9.17, 2.58, 8.56], [7.65, 8.39, 10.11], [0.57, 9.91, 9.4], [5.93, 9.53, 4.44], [1.13, 5.8, 10.41], [10.11, 7.57, 7.77], [9.58, 6.28, 2.39], [8.7, 5.34, 7.32], [8.06, 3.52, 0.5]], "Zn": [[3.68, 7.06, 7.84], [4.09, 9.26, 5.2], [4.23, 1.24, 6.66], [0.43, 5.98, 1.38], [8.09, 10.19, 10.29], [2.86, 9.34, 9.84], [1.76, 3.28, 6.29], [0.44, 9.77, 0.87], [6.37, 9.78, 2.52], [9.97, 2.03, 6.8], [10.64, 7.97, 3.37], [3.96, 3.05, 1.55], [10.42, 3.29, 4.03], [9.59, 3.92, 10.01], [5.15, 3.43, 4.35], [5.26, 6.5, 5.27], [5.84, 9.21, 7.55], [4.7, 4.18, 7.71], [3.95, 0.75, 3.18]]}}, "density": {"method": "The volume that VASP's r²SCAN+rVV10 gave after the learned potential's quench.", "known_error": "It was 4% from the measured density (root mean square) in 45 oxide glasses and dense films.", "g_per_cm3": 6.38}, "thermal_conductivity": {"method": "Calculated by the harmonic theory of Allen and Feldman, in r²SCAN+rVV10 without spin, by our plane-wave PAW DFT code. That relaxed the cell's atoms again at its volume, to 0.003 eV/Å, and found its force constants by perturbation theory, at 500 eV and Γ. They were interpolated to 4×4×4 wavevectors, with the long-ranged forces of the Born charges. A mode's diffusivity sums its couplings to the others by the heat flux, and we gave that sum's delta function a Gaussian's standard deviation of 0.99 meV, which is four spacings of the lower half of the modes. The modes have Bose–Einstein statistics, and the structure is frozen at every temperature. Anharmonicity, the long free paths of sound waves, any electrons' heat and a film's interfaces are left out.", "known_error": "It usually reads low, and it failed its check on films. For about 55 bulk oxide glasses at room temperature, it gave a median 0.8 of the measured value, and 0.65 to 1.1 for eight in ten. About a quarter of those were measured as diffusivities, which we multiplied by our own heat capacities. For 19 oxide and nitride films the median was 0.8 too, but that range was 0.5 to 1.6, and it predicted the changes between one laboratory's films no better than assuming none. In–Zn and In–Ga–Zn oxides read 0.45 to 0.75, and no oxide of Hf or Zr could be checked. Other temperatures are nearly unchecked, and the cold values can be much lower still, as Si₃N₄'s was at 100 K.", "at_300_k_w_per_m_k": 0.759, "along_x_y_and_z_at_300_k_w_per_m_k": [0.773, 0.749, 0.755], "by_temperature_w_per_m_k": {"100 K": 0.436, "150 K": 0.568, "200 K": 0.658, "250 K": 0.718, "300 K": 0.759, "400 K": 0.808, "500 K": 0.834, "600 K": 0.849}}, "dielectric_response": {"method": "Perturbation theory in r²SCAN+rVV10 by our DFT code, on a shifted 2×2×2 mesh, with the ions' part from the harmonic modes at Γ. One soft mode can dominate that part in a cell.", "known_error": "These weren't themselves checked against measurements. In 356 oxide cells both constants were a median 2% above those of a method in VASP, whose static constant erred by about 25% against measured oxides. That one was 1.6 to 1.8 times too high for five of nine films with much La or Zr, and only 0.4 to 0.6 of the four highest measured constants, those of Nb₂O₅, SrTa₂O₆, LaLuO₃ and a bismuth borate.", "electronic_dielectric_constant": 4.5, "static_dielectric_constant": 14.3, "mean_born_charges_e": {"In": 3.19, "O": -2.12, "Zn": 2.12}}, "notes_on_the_results": {"remarks": ["1 of the 6 melts showed Bragg peaks at first, and ended amorphous only when cooled again, faster."]}, "run_times": ["r²SCAN+rVV10 relaxation, perturbation theory with a field and Allen–Feldman sums in our DFT code (98 atoms): 624 s on 16 vCPUs (AMD EPYC)."]}